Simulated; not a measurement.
{"formula": "Ba4Te3F2", "space_group": "C2/m", "property": "spin–orbit splittings at the band edges", "method": {"name": "r²SCAN with spin–orbit coupling", "program": "dft", "known_error": "In our tests on 11 semiconductors with no atom heavier than tellurium, r²SCAN's split-off energies were typically 5% under the measured ones (in Carrier and Wei, arXiv:cond-mat/0403409), while its gaps are usually too narrow, and its spin splittings have had only one test against measurement (Sakano et al., arXiv:1205.3005)."}, "notes": ["The bands, and so the gap, were made self-consistent with spin–orbit coupling, with no atom moved.", "The crystal has an inversion, which with time reversal keeps every level twofold, so no band's spins are split.", "Coordinates of k are in the reciprocal axes of the conventional cell.", "The remaining notes are on the crystal's structure and ground state.", "The gap in r²SCAN+rVV10 is typically 20 to 30% too narrow, by our tests.", "With spin–orbit coupling a gap in r²SCAN+rVV10 is usually too narrow, so it needn't be nearer the real one than the gap without."], "values": {"r²SCAN_gap_without_the_coupling_eV": 2.06, "r²SCAN_gap_with_the_coupling_eV": 1.91, "valence_top_at": "Γ", "conduction_bottom_at": "zone-boundary point k = (1, 0, 0)", "valence_spin_splitting_meV": 0, "valence_spin_splitting_coefficient_α_eV_Å": 0, "conduction_spin_splitting_meV": 0, "conduction_spin_splitting_coefficient_α_eV_Å": 0}, "structure": {"cell": {"a": 15.127, "b": 4.672, "c": 10.061, "beta": 121.83}, "sites": [["Ba", "4i", 0.1046, 0, 0.4085], ["Ba", "4i", 0.3155, 0, 0.8904], ["Te", "2a", 0, 0, 0], ["Te", "4i", 0.3791, 0, 0.2849], ["F", "4i", 0.3092, 0, 0.6217]], "relaxed_in": "r²SCAN+rVV10", "starting_structure": "a calculated one from the Alexandria database"}, "ground_state": {"method": "r²SCAN+rVV10", "program": "dft", "energy_above_hull_meV_per_atom": 80, "magnetic_order": "none"}, "notes_on_the_results": {"notes": ["Without the coupling, neither edge is a threefold level that lies clear of the other bands, so no split-off energy is given."]}, "run_times": {"this_property": ["r²SCAN single point, 2 runs (9 atoms): 10 s (36 k-points) and 17 s (135 k-points) on 4 vCPUs (AMD EPYC).", "r²SCAN single point with band energies (9 atoms, 36 k-points, bands at 86 k-points): 8 s on 16 vCPUs (AMD EPYC).", "r²SCAN single point with band energies (9 atoms, 36 k-points, bands at 21 k-points): 12 s on 4 vCPUs (AMD EPYC).", "r²SCAN+SOC single point with band energies (9 atoms, 36 k-points, with a search for the band edges over many further k-points): 13 s on 16 vCPUs (AMD EPYC).", "Together these used 8.2 vCPU-minutes."]}}